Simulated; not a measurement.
{"formula": "Cs2Gd6N2Te7", "space_group": "C2/m", "property": "phonon spectrum", "method": {"name": "harmonic phonons by finite displacements in r²SCAN+rVV10", "program": "The DFT code for the forces and phonopy 4.13 for the interpolation, with our own scripts for the force constants and sums", "known_error": "In our tests of r²SCAN on magnetic insulators, mostly with a U, the highest optical frequency at Γ, without any longitudinal shift, was typically 1% from the measured one and at worst 35% (17 crystals), and the entropy, which lacks the spins' part, up to 22% too low (4)."}, "notes": ["The force constants are from frozen waves at 6 distinct wavevectors, on a superlattice that is at least 8 Å across. One 10.5 Å across wasn't run, since it might have passed our limits on one calculation's memory, time or number of runs.", "The LO–TO splitting is from Born charges and ε∞ found by perturbation theory with PBEsol, on the crystal as relaxed in PBEsol, so the longitudinal modes and the highest frequency are less sure than the rest.", "The optical frequencies at Γ are without the shift of the longitudinal modes.", "On a superlattice under 10 Å across the displacements may be off by 5% or more, since it has few of the long waves on which they rest.", "The sums over the modes are given whether or not the crystal survives to each temperature, and leave out anharmonicity, thermal expansion and the spins' part.", "An instability between the calculated wavevectors could be missed, as could a weak one to a uniform strain.", "The Debye temperature is that of a Debye spectrum with the same mean frequency, and can lie far from the usual one, which rests on the sound waves.", "The dispersion's lines are in the reciprocal axes of the conventional cell, and run from Γ up to the wave that doubles the primitive cell. A point with * is interpolated, which is least sure for the lowest branches, and can make a real mode imaginary. At ζ = 0 the longitudinal modes have their shift for that direction. On a superlattice under 10 Å across, a low mode with * can be off by half or more, as one was in our test of HfVGe.", "Wavevectors q are in the reciprocal axes of the conventional cell.", "The values leave out spin–orbit coupling.", "The remaining notes are on the crystal's structure and ground state.", "Without spin–orbit coupling, a narrow gap in r²SCAN+rVV10 of a compound of Sb, Te, Hg or Tl can be too wide as well as too narrow.", "With spin–orbit coupling a gap in r²SCAN+rVV10 is usually too narrow, so it needn't be nearer the real one than the gap without.", "r²SCAN+rVV10 can choose the wrong magnetic order, or give one to a crystal that really has none."], "caution": "The crystal's structure or ground state is in some doubt; see the notes after the results.", "structure": {"cell": {"a": 23.981, "b": 4.238, "c": 11.444, "beta": 103.71}, "sites": [["Cs", "4i", 0.0663, 0, 0.6974], ["Gd", "4i", 0.1648, 0, 0.391], ["Gd", "4i", 0.2158, 0, 0.13], ["Gd", "4i", 0.4098, 0, 0.8629], ["N", "4i", 0.1377, 0, 0.1956], ["Te", "2a", 0, 0, 0], ["Te", "4i", 0.2405, 0, 0.6623], ["Te", "4i", 0.3367, 0, 0.0584], ["Te", "4i", 0.4254, 0, 0.5952]], "relaxed_in": "r²SCAN+rVV10", "starting_structure": "a calculated one from the Open Quantum Materials Database"}, "values": {"has_imaginary_modes": false, "highest_frequency_cm-1": 560, "optical_frequencies_at_gamma_cm-1": [33, 37, 38, 42, 43, 45, 50, 54, 56, 57, 59, 62, 63, 67, 72, 78, 79, 87, 88, 91, 92, 93, 93, 103, 105, 106, 108, 112, 114, 114, 114, 118, 122, 122, 124, 135, 149, 152, 157, 158, 175, 182, 282, 287, 481, 513, 528, 544], "highest_longitudinal_frequency_at_gamma_cm-1": 555, "frequencies_at_zone_boundary_cm-1": {"q = (0, 0, 1/2)": [17, 20, 30, 31, 36, 40, 40, 41, 43, 46, 48, 54, 56, 60, 62, 64, 68, 69, 76, 79, 87, 89, 91, 92, 93, 95, 102, 105, 109, 111, 112, 113, 114, 115, 118, 120, 128, 135, 136, 148, 156, 157, 161, 178, 182, 283, 285, 491, 509, 542, 557], "q = (1, 0, 1/2)": [18, 21, 23, 30, 33, 39, 40, 42, 43, 47, 54, 58, 60, 62, 63, 63, 66, 67, 78, 81, 84, 87, 92, 92, 94, 94, 100, 105, 107, 112, 113, 113, 114, 114, 115, 123, 129, 132, 134, 152, 153, 159, 162, 175, 182, 283, 285, 478, 519, 532, 560], "q = (1, 0, 0)": [18, 19, 25, 33, 36, 36, 41, 42, 45, 45, 50, 56, 60, 61, 62, 64, 65, 68, 77, 82, 87, 88, 89, 91, 94, 94, 102, 106, 107, 109, 112, 114, 114, 114, 120, 123, 124, 130, 139, 151, 154, 154, 162, 178, 181, 283, 285, 500, 514, 536, 543], "q = (1/2, 1/2, 0)": [30, 41, 43, 49, 51, 52, 53, 59, 62, 63, 63, 65, 67, 69, 70, 75, 76, 90, 90, 91, 92, 93, 97, 102, 103, 106, 106, 109, 109, 116, 118, 121, 123, 124, 126, 127, 128, 132, 132, 146, 148, 150, 150, 166, 167, 369, 373, 449, 454, 513, 514], "q = (1/2, 1/2, 1/2)": [30, 41, 44, 47, 48, 52, 58, 61, 61, 63, 64, 64, 64, 68, 71, 76, 79, 87, 87, 89, 92, 92, 97, 103, 103, 105, 109, 112, 116, 116, 117, 120, 120, 122, 126, 127, 128, 132, 132, 146, 148, 149, 149, 166, 168, 368, 374, 449, 454, 514, 514]}, "dispersion_cm-1": {"(ζ, 0, 0)": {"ζ = 0": [0, 0, 0, 33, 37, 38, 42, 43, 45, 52, 54, 56, 58, 59, 62, 63, 67, 72, 78, 82, 87, 88, 92, 93, 93, 93, 103, 105, 106, 108, 112, 114, 114, 114, 118, 122, 123, 124, 148, 149, 154, 157, 159, 175, 182, 282, 287, 499, 513, 533, 544], "ζ = 1/2*": [11, 12, 20, 30, 35, 39, 42, 42, 45, 50, 52, 56, 59, 60, 63, 63, 67, 68, 77, 82, 87, 88, 90, 92, 94, 94, 103, 106, 106, 109, 112, 114, 114, 114, 120, 123, 124, 125, 143, 152, 153, 155, 161, 176, 182, 282, 286, 499, 514, 534, 544], "ζ = 1": [18, 19, 25, 33, 36, 36, 41, 42, 45, 45, 50, 56, 60, 61, 62, 64, 65, 68, 77, 82, 87, 88, 89, 91, 94, 94, 102, 106, 107, 109, 112, 114, 114, 114, 120, 123, 124, 130, 139, 151, 154, 154, 162, 178, 181, 283, 285, 500, 514, 536, 543]}, "(0, ζ, 0)": {"ζ = 0": [0, 0, 0, 33, 37, 38, 42, 43, 45, 50, 54, 56, 57, 60, 62, 63, 69, 72, 78, 79, 88, 91, 91, 93, 93, 101, 103, 105, 106, 108, 113, 114, 114, 118, 122, 122, 124, 135, 136, 149, 152, 157, 158, 175, 182, 287, 325, 481, 513, 528, 544], "ζ = 1/2*": [30, 41, 43, 49, 51, 52, 52, 59, 61, 63, 65, 65, 66, 69, 70, 75, 75, 90, 90, 91, 92, 93, 97, 103, 103, 105, 106, 109, 109, 116, 118, 121, 123, 124, 126, 127, 128, 131, 132, 146, 148, 150, 150, 166, 167, 369, 373, 449, 454, 513, 514], "ζ = 1": [18, 19, 25, 33, 36, 36, 41, 42, 45, 45, 50, 56, 60, 61, 62, 64, 65, 68, 77, 82, 87, 88, 89, 91, 94, 94, 102, 106, 107, 109, 112, 114, 114, 114, 120, 123, 124, 130, 139, 151, 154, 154, 162, 178, 181, 283, 285, 500, 514, 536, 543]}, "(0, 0, ζ)": {"ζ = 0": [0, 0, 0, 33, 37, 38, 42, 43, 45, 51, 54, 56, 58, 59, 62, 63, 67, 72, 78, 79, 87, 88, 93, 93, 93, 93, 103, 105, 106, 108, 112, 114, 114, 114, 118, 122, 124, 130, 144, 149, 153, 157, 161, 175, 183, 282, 287, 488, 513, 544, 549], "ζ = 1/4*": [11, 12, 23, 33, 34, 38, 40, 42, 45, 49, 52, 54, 58, 59, 63, 63, 67, 69, 77, 79, 87, 88, 92, 92, 93, 94, 102, 106, 106, 110, 112, 113, 114, 115, 118, 121, 126, 131, 141, 149, 153, 157, 161, 177, 182, 282, 286, 489, 511, 542, 554], "ζ = 1/2": [17, 20, 30, 31, 36, 40, 40, 41, 43, 46, 48, 54, 56, 60, 62, 64, 68, 69, 76, 79, 87, 89, 91, 92, 93, 95, 102, 105, 109, 111, 112, 113, 114, 115, 118, 120, 128, 135, 136, 148, 156, 157, 161, 178, 182, 283, 285, 491, 509, 542, 557]}}, "density_of_states": {"bin_width_cm-1": 40, "percent_of_modes": [6, 28, 30, 20, 4, 0, 0, 1, 2, 1, 0, 3, 3, 2]}, "mean_frequency_cm-1": 135, "mean_frequency_by_element_cm-1": {"Cs": 51, "Gd": 110, "N": 434, "Te": 95}, "debye_temperature_of_the_mean_frequency_K": 259, "widest_gap_cm-1": 99, "branch_groups": [{"branches": 45, "range_cm-1": [0, 183], "kinetic_energy_percent": {"Te": 47, "Gd": 40, "Cs": 13}}, {"branches": 2, "range_cm-1": [282, 374], "kinetic_energy_percent": {"N": 97}}, {"branches": 4, "range_cm-1": [449, 560], "kinetic_energy_percent": {"N": 96}}], "zero_point_energy_meV_per_atom": 25.1, "vibrational_free_energy_meV_per_atom": {"50 K": 24, "100 K": 16, "200 K": -12, "298 K": -52, "600 K": -216, "1000 K": -494}, "vibrational_entropy_J_per_K_mol_atoms": {"50 K": 8.4, "100 K": 19.6, "200 K": 34.0, "298 K": 43.2, "600 K": 60.1, "1000 K": 72.8}, "isochoric_heat_capacity_J_per_K_mol_atoms": {"50 K": 12.7, "100 K": 18.9, "200 K": 22.4, "298 K": 23.6, "600 K": 24.6, "1000 K": 24.8}, "isochoric_specific_heat_at_298_K_J_per_g_K": 0.188, "mean_on_site_force_constant_N_per_m": {"Cs": 22, "Gd": 139, "N": 164, "Te": 77}, "rms_displacement_along_one_axis_at_298_K_Å": {"Cs": 0.158, "Gd": 0.096, "N": 0.095, "Te": 0.113}, "rms_displacement_along_one_axis_at_0_K_Å": {"Cs": 0.051, "Gd": 0.035, "N": 0.057, "Te": 0.041}, "rms_displacement_by_axis_at_298_K_Å": {"Cs": {"a": 0.171, "b": 0.151, "c": 0.159}, "Gd": {"a": 0.099, "b": 0.096, "c": 0.094}, "N": {"a": 0.094, "b": 0.101, "c": 0.092}, "Te": {"a": 0.118, "b": 0.101, "c": 0.122}}}, "ground_state": {"method": "r²SCAN+rVV10", "program": "dft", "energy_above_hull_meV_per_atom": 0, "magnetic_order": "antiferromagnetic", "kind_of_order_is_decided_in_this_method": false}, "notes_on_the_results": {"notes": ["The zone's boundary is listed only where a wave doubles the cell. The softest mode there has 51% of its kinetic energy on Gd and 41% on Te, and moves the atoms mostly along b.", "The forces are those of its calculated antiferromagnetic order at 0 K.", "The remaining notes are on the crystal's structure and ground state.", "The magnetic order is undecided, since the lowest states are too close to rank with confidence.", "The gap depends on the order: in r²SCAN+rVV10 and on the same k-points, another state, with a net moment of 14.0 μB per formula unit, has a gap that is 0.11 eV narrower."]}, "run_times": {"this_property": ["r²SCAN+rVV10 single point, 145 runs (spin-polarised): from 75 s (17 atoms, 80 k-points) to 4.9 min (34 atoms, 40 k-points) on 16 vCPUs, summing to 6.4 h.", "PBEsol single point (17 atoms, 20 k-points, spin-polarised): 33 s on 4 vCPUs (AMD EPYC).", "PBEsol single point, 2 runs (17 atoms, spin-polarised): 34 s (96 k-points) and 44 s (120 k-points) on 16 vCPUs (AMD EPYC).", "PBEsol relaxation (17 atoms, 40 k-points, spin-polarised, 5 steps): 36 s on 16 vCPUs (AMD EPYC).", "PBEsol single point with band energies, 2 runs (17 atoms, 96 k-points, spin-polarised): 48 s (bands at 10 k-points) and 87 s (bands at 93 k-points) on 16 vCPUs (AMD EPYC).", "PBEsol DFPT permittivity and Born charges with their ground state (17 atoms, 96 k-points, further k-points of its own for the field's response, spin-polarised): 36 min on 16 vCPUs (Intel Xeon).", "phonopy, phonon spectrum and thermal properties from given force constants (17 atoms): 5 s on 4 vCPUs (AMD EPYC).", "phonopy, phonon density of states from given force constants (17 atoms): 3 s on 4 vCPUs (AMD EPYC).", "phonopy, phonon dispersion from given force constants (17 atoms): 2 s on 4 vCPUs (AMD EPYC).", "Together these used 112 vCPU-hours."]}}